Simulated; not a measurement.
{"formula": "Ni3Sn4", "space_group": "C2/m", "property": "relaxed structure and ground state", "method": {"name": "r²SCAN", "program": "VASP 6.6.1", "in_general": "The crystal is relaxed with density functional theory in VASP, a plane-wave PAW code, using r²SCAN, a meta-GGA functional, with spin. DFT starts from a learned potential's guess (PET-MAD or PET-OMat) where that lies near the starting structure, and from the starting structure too where the guess goes far. A few collinear magnetic orders are tried wherever a moment survives, and the relaxation keeps the starting symmetry unless such an order lowers it. All this is at 0 K, for perfectly ordered crystals, without zero-point energy, spin–orbit coupling, a Hubbard U or long-range dispersion forces. VASP gives the energies, forces and stresses, and our own optimiser moves the atoms and the cell, with the stress corrected for the finite cutoff.", "caveats": ["Grey tin, the reference for Sn, really lies about 0.02 eV per atom below white tin, the metal (Mehl et al., arXiv:2010.07168), and r²SCAN makes that 0.13. So a metal's formation energy can be about 0.1 eV too high for each Sn atom, as our fit to measured intermetallics also finds, with a wide scatter. That changes its energy above competing phases only as far as elemental Sn is one of those competing phases."]}, "notes": ["Grey tin, the reference for Sn, really lies about 0.02 eV per atom below white tin, the metal (Mehl et al., arXiv:2010.07168), and r²SCAN makes that 0.13. So a metal's formation energy can be about 0.1 eV too high for each Sn atom, as our fit to measured intermetallics also finds, with a wide scatter. That changes its energy above competing phases only as far as elemental Sn is one of those competing phases."], "structure": {"cell": {"a": 12.161, "b": 4.064, "c": 5.209, "beta": 105.2}, "sites": [["Ni", "2a", 0, 0, 0], ["Ni", "4i", 0.2153, 0, 0.3362], ["Sn", "4i", 0.1723, 0, 0.8123], ["Sn", "4i", 0.4277, 0, 0.6865]], "relaxed_in": "r²SCAN", "starting_structure": "a measured one from the Crystallography Open Database", "before_relaxation": {"space_group": "C2/m", "cell": {"a": 12.214, "b": 4.06, "c": 5.219, "beta": 105}, "sites": [["Ni", "2a", 0, 0, 0], ["Ni", "4i", 0.2147, 0, 0.3369], ["Sn", "4i", 0.1718, 0, 0.8123], ["Sn", "4i", 0.4286, 0, 0.6864]]}}, "values": {"volume_Å3_per_atom": 17.75, "density_g_per_cm3": 8.7, "formation_energy_eV_per_atom": -0.169, "cohesive_energy_eV_per_atom": 3.99, "band_gap_eV": 0.0, "magnetic_order": "none"}, "measured": ["Measured at an unlisted temperature: a = 12.214 Å, b = 4.060 Å, c = 5.219 Å and β = 105.00° (Jeitschko and Jaberg, Acta Crystallographica B 38, 598, 1982; COD 2106093). The relaxed volume is 0.6% smaller. In the measured cell, the relaxed fractional coordinates put every atom within 0.02 Å of its measured place."], "notes_on_the_results": {"notes": ["Relaxed Ni₃Sn₄: space group C2/m, 7 atoms in the primitive cell, 17.75 Å³ per atom, 8.70 g/cm³", "Neighbours: Ni1 has 6 Sn (2 at 2.53 and 4 at 2.61 Å) and 2 Ni at 2.74 Å. Ni2 has 7 Sn at 2.64 to 2.74 Å and 3 Ni (2 at 2.65 and 1 at 2.74 Å). Sn1 has 5 Ni (1 at 2.53, 1 at 2.64 and 3 at 2.67 Å) and 5 Sn (2 at 3.10, 2 at 3.27 and 1 at 3.34 Å). Sn2 has 5 Ni (2 at 2.61, 2 at 2.66 and 1 at 2.74 Å) and 5 Sn at 2.94 to 3.34 Å.", "Formation energy: −0.169 eV per atom, from ferromagnetic fcc Ni (space group Fm-3m) and grey Sn (space group Fd-3m).", "Magnetism: no moments. No lower state came from starting with parallel spins.", "Band gap (r²SCAN): none, so it is a metal. The density of states at the Fermi level, averaged over about 0.1 eV, is 0.40 per eV per atom."]}, "run_times": {"this_calculation": ["VASP, r²SCAN single point, 2 runs (7 atoms, light settings): 2.5 min (48 k-points, spin-polarised) and 3.7 min (200 k-points) on 4 vCPUs (AMD EPYC).", "VASP, r²SCAN single point, 3 runs (7 atoms): from 2.4 min (200 k-points, spin-polarised, light settings) to 4.8 min (420 k-points) on 16 vCPUs, summing to 9.8 min.", "The learned potential PET-OMat, finite-difference Hessian to precondition DFT's relaxation, 2 runs (7 atoms): 5 to 6 s each on 4 vCPUs (AMD EPYC).", "VASP, r²SCAN relaxation, 2 runs (7 atoms, 2 steps): 3.8 min (160 k-points) and 7.7 min (420 k-points) on 16 vCPUs.", "VASP, r²SCAN single point with band energies (7 atoms, 392 k-points, bands at 282 k-points): 8.5 min on 16 vCPUs (Intel Xeon).", "Together these used 8.4 vCPU-hours."]}}